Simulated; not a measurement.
{"formula": "BaLa2RuO7", "space_group": "P2_1/c", "property": "band gap and magnetic moments under pressure", "method": {"name": "r²SCAN, from cells of slightly less and more volume with the shape and atoms relaxed, at 0 K", "program": "dft", "known_error": "In our tests of r²SCAN on nine mostly stiff crystals without moments, the gap's dE/d ln V was on average 1.0 eV from the measured one and its dE/dP 7 meV per GPa, though a soft crystal's error per GPa can be many times that, and those tests say nothing of a magnet's slopes."}, "notes": ["The remaining notes are on the crystal's structure and ground state.", "r²SCAN can choose the wrong magnetic order, or give one to a crystal that really has none."], "caution": "Some of these results are doubtful; see the notes after them.", "values": {"gap_slope_with_pressure_meV_per_GPa": -0.2, "gap_slope_with_log_volume_eV": 0.02, "least_direct_gap_slope_with_log_volume_eV": 0.14, "log_moment_slope_with_log_volume": 0.13, "hydrostatic_bulk_modulus_GPa": 97.3}, "structure": {"cell": {"a": 8.771, "b": 5.803, "c": 12.829, "beta": 104.35}, "sites": [["Ba", "4e", 0.0132, 0.0226, 0.3629], ["La", "4e", 0.3008, 0.5166, 0.4203], ["La", "4e", 0.4326, 0.0071, 0.634], ["Ru", "4e", 0.2195, 0.0276, 0.1618], ["O", "4e", 0.0035, 0.0211, 0.154], ["O", "4e", 0.1918, 0.2416, 0.0446], ["O", "4e", 0.2042, 0.7393, 0.5641], ["O", "4e", 0.2438, 0.202, 0.7554], ["O", "4e", 0.2625, 0.6648, 0.7865], ["O", "4e", 0.442, 0.0405, 0.1741], ["O", "4e", 0.491, 0.2347, 0.4924]], "relaxed_in": "r²SCAN", "starting_structure": "a guess, made by putting other elements into another crystal's structure, and relaxing or resizing it with learned potentials"}, "ground_state": {"method": "r²SCAN", "program": "dft", "energy_above_hull_meV_per_atom": 0, "band_gap_eV": 0.16, "magnetic_order": "antiferromagnetic"}, "notes_on_the_results": {"notes": ["With 1% less and more volume (steps of 0.01 in ln V), and the shape and atoms relaxed, in the same magnetic order, the pressure changes by +1.01 and −0.94 GPa, which is a bulk modulus of 97.3 GPa. Each 1% of volume changes a by 0.48%, b by 0.29% and c by 0.20%, and the angles too.", "The r²SCAN gap changes by 0 meV when squeezed and by 0 meV when stretched, so dE/d ln V is 0.02 eV and dE/dP is −0.2 meV per GPa.", "The least direct gap changes by −1 meV when squeezed and by +2 meV when stretched, so its dE/d ln V is 0.14 eV and its dE/dP is −1.5 meV per GPa.", "The integral of the spin density's size, which is 0.19 μB per atom, changes by −0.14% when squeezed and by +0.12% when stretched, so d ln m/d ln V is 0.13.", "A slope of under 1 eV in the volume is within the method's error, so even its sign is unsure.", "The remaining notes are on the crystal's structure and ground state.", "Without a U, the gap in r²SCAN of a compound with moments on an open d shell can be several times too narrow.", "The ground state leaves out spin–orbit coupling, which is strong on Ru, and can change or remove the moments, and with them the order and any gap."]}, "run_times": {"this_property": ["r²SCAN relaxation in a fixed cell, 9 runs (88 atoms, 48 k-points, spin-polarised): from 2.2 min (1 step) to 6.6 min (6 steps) on 16 vCPUs (AMD EPYC), summing to 45 min.", "r²SCAN single point with band energies, 3 runs (88 atoms, 48 k-points, bands at 79 k-points, spin-polarised): 4.5 to 6.0 min each on 16 vCPUs (AMD EPYC), summing to 15 min.", "Together these used 16 vCPU-hours."]}}